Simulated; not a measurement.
{"formula": "Cs2NaSbF6", "space_group": "R-3m", "property": "Bader charges", "method": {"name": "r²SCAN, with Bader's analysis of the density", "program": "our DFT code", "known_error": "In our tests on over 100 crystals, our DFT code's and VASP's mean charges of an element differed by 0.01 e in the median, and by about 0.3 e at most, in perchlorates, where our DFT code's match a calculation with all the electrons."}, "notes": ["A Bader charge is not an oxidation state: in a salt it's usually smaller, and in an alloy it also counts how the atoms share the space.", "Our own script averages the atoms' charges, and gives any maximum of the density on a bond between two like atoms of a non-metal or metalloid to those atoms.", "The values leave out spin–orbit coupling.", "The remaining notes are on the crystal's structure and ground state.", "The gap of a halide in r²SCAN is typically 25 to 35% too narrow, by our tests.", "With spin–orbit coupling a gap in r²SCAN is usually too narrow, so it needn't be nearer the real one than the gap without."], "caution": "The crystal's structure or ground state is in some doubt; see the notes after the results.", "structure": {"cell": {"a": 6.488, "c": 32.272}, "sites": [["Cs", "6c", 0, 0, 0.1257], ["Cs", "6c", 0, 0, 0.2815], ["Na", "6c", 0, 0, 0.4045], ["Sb", "3a", 0, 0, 0], ["Sb", "3b", 0, 0, 0.5], ["F", "18h", 0.1523, 0.8477, 0.4573], ["F", "18h", 0.1589, 0.8411, 0.0398]], "relaxed_in": "r²SCAN", "starting_structure": "a calculated one from the Open Quantum Materials Database"}, "values": {"mean_charges_e": {"Cs": 0.92, "Na": 0.9, "Sb": 2.22, "F": -0.83}, "mean_basin_volumes_Å3": {"Cs": 35.3, "Na": 8.0, "Sb": 14.9, "F": 17.1}}, "ground_state": {"method": "r²SCAN", "program": "our DFT code", "energy_above_hull_meV_per_atom": 86, "magnetic_order": "none"}, "notes_on_the_results": {"notes": ["The remaining notes are on the crystal's structure and ground state.", "Another structure of this formula, one from the Materials Project in space group Fm-3m, lies 22 meV per atom below the crystal."]}, "run_times": {"this_property": ["Our DFT code, r²SCAN single point with Bader charges (20 atoms, 108 k-points): 11 s on 4 vCPUs (AMD EPYC)."]}}